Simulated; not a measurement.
{"formula": "NaInGaI3", "space_group": "P2_1/m", "property": "relaxed structure and formation energy", "method": {"name": "r²SCAN+rVV10", "program": "our DFT code"}, "notes": ["A learned potential took the relaxation's first steps, and DFT finished it. No distortion of lower symmetry was looked for, except any that an order of spins or orbitals brings, so the crystal may be unstable against one.", "The values with spin–orbit coupling rest on a further run, with no atom moved. All the others leave it out. In our tests on six compounds, our DFT code and VASP differed by 0.01 eV per atom on average in the coupling's effect on the formation energy.", "The hull is built from a list of measured and predicted phases of these elements, in the same method. Most of those were relaxed by a learned potential and then loosely by DFT, which in a few left the potential's cell as it was.", "A label such as I1 counts that element's sites, in the structure's order.", "The formation energy is relative to bcc Na, fcc In, α-Ga and solid I₂.", "Our list of phases has no other structure of this formula, so none was compared.", "The gap of a halide in r²SCAN+rVV10 is typically 25 to 35% too narrow, by our tests."], "values": {"formation_energy_eV_per_atom": -0.736, "energy_above_hull_meV_per_atom": 67, "cohesive_energy_eV_per_atom": 2.6, "band_gap_eV": 1.45, "gap_is_direct": false, "least_direct_gap_eV": 1.55, "density_g_per_cm3": 4.55, "volume_Å3_per_atom": 35.78, "magnetic_order": "none", "formation_energy_with_spin_orbit_eV_per_atom": -0.722, "band_gap_with_spin_orbit_eV": 1.41, "least_direct_gap_with_spin_orbit_eV": 1.51, "dimensions_of_bonding": 3, "is_polar": false, "nearest_neighbours_Å": {"Ga–Ga": 2.79, "Ga–I": 2.83, "Na–I": 3.1, "In–Ga": 3.29}, "neighbours": {"Na": "6 I at 3.10 to 3.22 Å [NaI₆ octahedron, angles 86 to 98°]", "In": "1 Ga at 3.29 Å and 7 I at 3.31 to 3.71 Å", "Ga": "2 Ga at 2.79 Å, 3 I (1 at 2.83 and 2 at 3.07 Å) and 1 In at 3.29 Å", "I1": "3 Na (1 at 3.10 and 2 at 3.22 Å) and 2 In at 3.31 Å", "I2": "2 Ga at 3.07 Å, 1 Na at 3.15 Å and 1 In at 3.49 Å", "I3": "1 Ga at 2.83 Å, 2 Na at 3.19 Å and 2 In at 3.62 Å"}, "lowest_mixture_of_other_formulas": [{"formula": "InGaI3", "space_group": "P2_1/c", "share_of_atoms": 0.417, "formation_energy_eV_per_atom": -0.542, "structure_is_from": "OQMD"}, {"formula": "NaI", "space_group": "Fm-3m", "share_of_atoms": 0.333, "formation_energy_eV_per_atom": -1.472, "structure_is_from": "the Materials Project"}, {"formula": "InI", "space_group": "Cmcm", "share_of_atoms": 0.167, "formation_energy_eV_per_atom": -0.522, "structure_is_from": "the Materials Project"}, {"formula": "Ga", "share_of_atoms": 0.083}], "energy_above_that_mixture_meV_per_atom": 67}, "structure": {"cell": {"a": 8.791, "b": 4.429, "c": 11.335, "beta": 103.42}, "sites": [["Na", "2e", 0.1534, 0.25, 0.1519], ["In", "2e", 0.7548, 0.25, 0.299], ["Ga", "2e", 0.5967, 0.25, 0.5355], ["I", "2e", 0.1187, 0.25, 0.8737], ["I", "2e", 0.1557, 0.25, 0.4306], ["I", "2e", 0.5794, 0.25, 0.7816]], "relaxed_in": "r²SCAN+rVV10", "before_relaxation": {"source": "a calculated one from the Alexandria database", "space_group": "P2_1/m", "cell": {"a": 8.973, "b": 4.542, "c": 11.642, "beta": 103.27}, "sites": [["Na", "2e", 0.1607, 0.25, 0.1522], ["In", "2e", 0.7639, 0.25, 0.2963], ["Ga", "2e", 0.5995, 0.25, 0.5358], ["I", "2e", 0.1109, 0.25, 0.8731], ["I", "2e", 0.1598, 0.25, 0.4317], ["I", "2e", 0.5742, 0.25, 0.7776]]}}, "notes_on_the_results": {"notes": ["Through its 6 I, Na shares a face with 1 In, edges with 4 Na, 1 In and 2 Ga, and corners with 8 In. Through its 7 I, In shares faces with 1 Na and 2 In, edges with 1 Na, 2 In and 1 Ga, and corners with 8 Na and 6 Ga. Through its 3 I, Ga shares edges with 2 Na and 1 In, and corners with 6 In and 2 Ga (Ga–I–Ga 92°).", "No moments survive from a start with parallel spins.", "The band gap is indirect, from the zone-boundary point k = (0.5, 0, −0.5) to a point near k = (0.04, 0.1, −0.06). The least direct gap lies at a point near k = (0.51, 0.08, −0.47). Here k is in the reciprocal axes of the conventional cell."], "on_the_method": {"known_error": "On compounds with a large volume per atom in our tests, it missed measured formation enthalpies by 0.06 eV per atom and volumes by 1.7% on average. Its competing phases and elements may have used any of our builds. Put on one zero, their energies agreed within 0.13 meV per atom in nine of ten, but about one magnetic run in fifty ended in another state."}}, "run_times": {"relaxation_and_ground_state": ["The learned potential PET-MAD, first guess at the structure, which DFT may not use (12 atoms): 9 s on 4 vCPUs (AMD EPYC).", "Our DFT code, r²SCAN+rVV10 single point, 2 runs (12 atoms): 11 s (18 k-points) and 26 s (24 k-points, spin-polarised) on 4 vCPUs (Intel Xeon).", "Our DFT code, r²SCAN+rVV10 relaxation, 2 runs (12 atoms): 8 s (100 k-points, 2 steps) and 25 s (24 k-points, 9 steps) on 16 vCPUs (Intel Xeon).", "Our DFT code, r²SCAN+rVV10 single point with band energies, 3 runs (12 atoms, 24 k-points): from 5 s (bands at 45 k-points) to 28 s (bands at 60 k-points) on 16 vCPUs, summing to 39 s.", "Our DFT code, r²SCAN+rVV10 single point with band energies (12 atoms, 24 k-points, bands at 15 k-points): 18 s on 4 vCPUs (Intel Xeon).", "Our DFT code, r²SCAN+rVV10+SOC single point with band energies (12 atoms, 18 k-points, bands at 13 k-points): 19 s on 16 vCPUs (Intel Xeon).", "Together these used 29 vCPU-minutes."]}}